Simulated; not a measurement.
{"formula": "ZrPd3Zn2", "space_group": "P-3m1", "property": "plasma frequency and Fermi velocity", "method": {"name": "r²SCAN", "program": "The DFT code and BoltzTraP2 26.3.1", "known_error": "In our tests on 28 metals, its plasma frequencies missed the measured ones by 13% in the median and were mostly too high, most of all in the magnets Fe and FeSn, at 1.7 and 2.6 times the measured."}, "notes": ["BoltzTraP2 interpolated the bands from 6341 irreducible k-points. The sums over the Fermi surface are at 300 K, without spin–orbit coupling. The plasma frequency is Drude's, unscreened. All electrons are taken to have one mean free path λ, which isn't calculated. Correlations that make electrons heavier are left out."], "structure": {"cell": {"a": 4.433, "c": 10.958}, "sites": [["Zr", "2d", "1/3", "2/3", 0.1742], ["Pd", "2c", 0, 0, 0.2695], ["Pd", "2d", "1/3", "2/3", 0.4237], ["Pd", "2d", "1/3", "2/3", 0.9201], ["Zn", "1a", 0, 0, 0], ["Zn", "1b", 0, 0, 0.5], ["Zn", "2d", "1/3", "2/3", 0.6651]], "relaxed_in": "r²SCAN", "starting_structure": "a calculated one from the Alexandria database"}, "values": {"plasma_frequency_eV": 4.1, "rms_fermi_velocity_1e5_m_per_s": 4.31, "resistivity_times_mean_free_path_1e-16_ohm_m2": 13.6, "lowest_plasma_frequency_eV": 3.11, "highest_plasma_frequency_eV": 4.52, "resistivity_times_mean_free_path_along_best_axis_1e-16_ohm_m2": 11.5, "resistivity_times_mean_free_path_along_worst_axis_1e-16_ohm_m2": 21.2}, "ground_state": {"method": "r²SCAN", "program": "dft", "energy_above_hull_meV_per_atom": 43, "magnetic_order": "none"}, "notes_on_the_results": {"notes": ["The plasma frequency is 4.52 eV in the ab plane and 3.11 along c, with a root mean square of 4.10. On their own k-mesh, these sums have 0.54 states per eV and atom at the Fermi level.", "The resistivity times λ is 11.5 × 10⁻¹⁶ Ω m² in the ab plane and 21.2 along c, with a harmonic mean of 13.6."]}, "run_times": {"this_property": ["r²SCAN single point with band energies (12 atoms, 243 k-points, bands at 60 k-points): 34 s on 4 vCPUs (Intel Xeon).", "r²SCAN single point with band energies, 17 runs (12 atoms, 243 k-points): from 6 s (bands at 119 k-points) to 73 s (bands at 1,057 k-points) on 16 vCPUs, summing to 7.0 min.", "BoltzTraP2, band interpolation and Boltzmann transport, 5 runs (12 atoms, 7 bands): from 4 s (303 irreducible k-points) to 49 s (2,234 irreducible k-points) on 4 vCPUs (AMD EPYC), summing to 73 s.", "BoltzTraP2, band interpolation and Boltzmann transport (12 atoms, 7 bands, 6,341 irreducible k-points): 2.7 min on 32 vCPUs (AMD EPYC).", "Together these used 3.4 vCPU-hours."]}}